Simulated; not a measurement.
{"material": "amorphous As₃₂Ge₃₂Se₃₆", "nominal_atomic_percent": {"As": 32.0, "Ge": 32.0, "Se": 36.0}, "how_its_cells_were_made": "A learned potential (a NEP) cooled 6 melts of about 100 atoms (starting temperature 1200 K) at 0.7 K/ps, under 0.3 GPa, and another, PET-MAD, annealed them. VASP, in r²SCAN+rVV10 without spin, then relaxed each glass's atoms and volume at 0 K. The melts were cooled under a load, which was chosen to bring six trial glasses near their measured densities. So fast a quench leaves more disorder than a real glass has, and the composition may really crystallise or unmix.", "cell": "Number 5 of 6. One cell's values scatter about the glass's.", "atoms_in_the_cell": {"As": 32, "Ge": 32, "Se": 36}, "structure": {"method": "A learned potential's quench, last relaxed in r²SCAN+rVV10 by our DFT code.", "cubic_cell_side_angstrom": 14.027, "positions_angstrom": {"As": [[13.27, 5.28, 0.46], [0.03, 5.13, 10.55], [5.3, 3.66, 1.39], [5.56, 2.01, 10.89], [4.42, 6.36, 2.85], [8.21, 4.04, 11.54], [12.59, 3.14, 10.55], [7.96, 1.92, 10.28], [7.31, 8.16, 3.1], [4.89, 2.01, 8.49], [2.25, 4.18, 11.3], [4.2, 12.87, 9.4], [1.95, 13.3, 10.31], [5.38, 13.91, 3.07], [3.28, 3.89, 8.94], [2.21, 11.73, 3.67], [7.14, 12.22, 3.67], [3.55, 12.78, 1.86], [0.32, 5.92, 3.83], [2.21, 9.82, 2.04], [5.28, 13.6, 11.49], [4.45, 10.56, 1.32], [9.0, 13.72, 6.48], [13.32, 6.68, 12.41], [12.69, 13.76, 5.01], [4.62, 7.24, 0.46], [6.87, 12.49, 6.09], [7.33, 2.37, 7.94], [6.33, 0.47, 0.86], [7.53, 2.58, 1.6], [13.29, 7.25, 2.03], [5.74, 5.18, 13.5]], "Ge": [[10.14, 11.49, 3.16], [2.25, 5.24, 2.48], [1.99, 5.2, 7.12], [13.91, 13.55, 7.17], [3.12, 8.3, 3.74], [1.7, 1.22, 7.64], [4.61, 10.43, 9.89], [9.56, 9.06, 3.51], [7.01, 7.91, 0.71], [2.46, 9.63, 12.37], [13.92, 12.54, 3.26], [13.27, 11.7, 12.59], [11.19, 10.36, 7.04], [10.53, 4.58, 10.81], [7.11, 5.66, 10.0], [8.56, 9.59, 13.7], [12.06, 12.44, 8.47], [12.35, 1.62, 3.1], [7.73, 10.33, 7.02], [9.96, 4.84, 5.07], [11.38, 11.27, 0.95], [10.72, 12.25, 5.43], [12.11, 13.95, 11.96], [9.12, 1.32, 4.62], [8.74, 12.45, 12.35], [11.16, 7.11, 3.38], [4.71, 5.77, 9.55], [5.89, 10.15, 3.32], [1.13, 11.3, 9.19], [8.1, 4.7, 8.01], [6.21, 8.99, 8.54], [2.46, 2.73, 4.95]], "Se": [[1.63, 5.56, 0.2], [4.5, 9.61, 5.2], [10.02, 0.25, 13.16], [13.51, 13.99, 1.45], [9.36, 11.14, 8.53], [3.89, 4.48, 5.63], [3.25, 6.41, 11.34], [13.04, 10.82, 10.19], [1.27, 7.71, 5.13], [11.07, 0.12, 9.82], [12.67, 10.48, 3.01], [10.53, 8.87, 0.78], [1.75, 12.23, 12.48], [9.11, 8.73, 5.98], [0.54, 3.15, 6.39], [4.81, 7.24, 7.66], [2.39, 9.35, 9.76], [7.25, 12.71, 10.47], [9.98, 5.1, 2.73], [13.22, 2.01, 12.56], [4.89, 10.03, 12.19], [11.61, 6.45, 5.69], [10.42, 5.0, 8.47], [7.98, 5.87, 0.03], [7.79, 5.5, 5.82], [2.02, 2.85, 2.66], [10.11, 0.66, 2.57], [7.66, 7.98, 10.21], [3.0, 0.55, 5.59], [9.78, 10.42, 11.76], [7.18, 2.56, 3.97], [1.16, 11.47, 6.86], [11.03, 6.71, 11.81], [4.46, 1.78, 0.12], [10.69, 2.71, 5.8], [7.64, 11.71, 0.31]]}}, "density": {"method": "The volume that VASP's r²SCAN+rVV10 gave after the learned potential's quench.", "known_error": "It was about 4% under the measured density in 32 chalcogenide glasses and films.", "g_per_cm3": 4.55}, "thermal_conductivity": {"method": "Calculated by the harmonic theory of Allen and Feldman, in r²SCAN+rVV10 without spin, by our plane-wave PAW DFT code. That relaxed the cell's atoms again at its volume, to 0.003 eV/Å, and found its force constants by perturbation theory, at 300 eV and Γ. They were interpolated to 4×4×4 wavevectors, with the long-ranged forces of the Born charges. A mode's diffusivity sums its couplings to the others by the heat flux, and we gave that sum's delta function a Gaussian's standard deviation of 0.45 meV, which is four spacings of the lower half of the modes. The modes have Bose–Einstein statistics, and the structure is frozen at every temperature. Anharmonicity, the long free paths of sound waves, any electrons' heat and a film's interfaces are left out.", "known_error": "It usually reads low, and it failed its check on changes. For about 35 chalcogenide glasses and films at room temperature, it gave a median of about 0.75 of the measured value, and 0.6 to 1.15 for eight in ten. Most bulk selenides read about 0.7, as did Ge₂Sb₂Te₅, the best-measured film, while one laboratory's films and two Te-rich glasses mostly read high. It followed the changes among bulk Ge–Ga–Se glasses, but among like tellurides it did worse than assuming none. Other temperatures are unchecked, and many such glasses soften or crystallise below 600 K.", "at_300_k_w_per_m_k": 0.174, "along_x_y_and_z_at_300_k_w_per_m_k": [0.184, 0.177, 0.16], "by_temperature_w_per_m_k": {"100 K": 0.154, "150 K": 0.165, "200 K": 0.17, "250 K": 0.172, "300 K": 0.174, "400 K": 0.175, "500 K": 0.176, "600 K": 0.176}}, "dielectric_response": {"method": "Perturbation theory in r²SCAN+rVV10 by our DFT code, on one shifted k-point, with the ions' part from the harmonic modes at Γ. One soft mode can dominate that part in a cell.", "known_error": "These weren't checked against measurements, and defect levels in a quenched cell's gap can inflate them. In 99 chalcogenide cells the electronic constant was a median 6% above that of a method in VASP, and the static one 9%. In this cell, the program warned that the k-points may be too few for this response.", "electronic_dielectric_constant": 9.91, "static_dielectric_constant": 14.6, "mean_born_charges_e": {"As": 0.07, "Ge": 1.81, "Se": -1.67}}, "run_times": ["r²SCAN+rVV10 relaxation, perturbation theory with a field and Allen–Feldman sums in our DFT code (100 atoms): 1,160 s on 16 vCPUs (AMD EPYC)."]}